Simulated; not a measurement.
{"formula": "Ba2AlWO6", "space_group": "I4/mmm", "property": "band gap and magnetic moments under pressure", "method": {"name": "r²SCAN+U (U = 3 eV on W), from cells of slightly less and more volume with the shape and atoms relaxed, at 0 K", "program": "dft", "known_error": "In our tests of r²SCAN on nine mostly stiff crystals without moments, the gap's dE/d ln V was on average 1.0 eV from the measured one and its dE/dP 7 meV per GPa, though a soft crystal's error per GPa can be many times that, and those tests say nothing of a magnet's slopes."}, "notes": ["The slopes leave out spin–orbit coupling, which can change them.", "The remaining notes are on the crystal's structure and ground state.", "The gap in r²SCAN+U may be too narrow, but a U on Mo or W can also open a gap in a crystal that is really a metal.", "The magnetic orders were compared without spin–orbit coupling, which is strong on W, and can change which is lowest.", "r²SCAN+U can choose the wrong magnetic order, or give one to a crystal that really has none.", "A U can give moments to a compound with one d electron that really has none, as it does the metal SrVO₃, and VO₂, whose ions really pair."], "caution": "The crystal's structure or ground state is in some doubt; see the notes after the results.", "structure": {"cell": {"a": 5.662, "c": 7.85}, "sites": [["Ba", "4d", 0, 0.5, 0.25], ["Al", "2a", 0, 0, 0], ["W", "2b", 0, 0, 0.5], ["O", "4e", 0, 0, 0.255], ["O", "8h", 0.2445, 0.2445, 0]], "relaxed_in": "r²SCAN+U (U = 3 eV on W)", "starting_structure": "a calculated one from the Alexandria database"}, "values": {"gap_slope_with_pressure_meV_per_GPa": -12.4, "gap_slope_with_log_volume_eV": 2.17, "least_direct_gap_slope_with_log_volume_eV": 2.17, "log_moment_slope_with_log_volume": 0.3, "hydrostatic_bulk_modulus_GPa": 175}, "ground_state": {"method": "r²SCAN+U", "program": "dft", "energy_above_hull_meV_per_atom": 73, "band_gap_eV": 1.2, "band_gap_with_spin_orbit_eV": 1.19, "magnetic_order": "antiferromagnetic"}, "notes_on_the_results": {"notes": ["With 2% less and more volume (steps of 0.02 in ln V), and the shape and atoms relaxed, in the same magnetic order, the pressure changes by +3.67 and −3.33 GPa, which is a bulk modulus of 175 GPa. Each 1% of volume changes a by 0.30% and c by 0.39%.", "The r²SCAN+U gap changes by −42 meV when squeezed and by +44 meV when stretched, so dE/d ln V is 2.17 eV and dE/dP is −12.4 meV per GPa.", "The gap stays direct, so the least direct gap has nearly the same slope.", "The integral of the spin density's size, which is 0.11 μB per atom, changes by −0.60% when squeezed and by +0.61% when stretched, so d ln m/d ln V is 0.30.", "The remaining notes are on the crystal's structure and ground state.", "The lowest calculated mixture of competing phases rests on the fitted energy of W, with which that metal's compounds are usually off by 0.1 eV for each of its atoms, and seldom by over 0.3. Alloys and other metal-rich compounds of W are left out in r²SCAN+U, and one of them might lower the mixture."]}, "run_times": {"this_property": ["r²SCAN+U relaxation in a fixed cell, 6 runs (20 atoms, 150 k-points, spin-polarised): from 17 s (1 step) to 49 s (2 steps) on 16 vCPUs (AMD EPYC), summing to 3.4 min.", "r²SCAN+U single point with band energies, 3 runs (20 atoms, 150 k-points, bands at 42 k-points, spin-polarised): 19 to 27 s each on 16 vCPUs (AMD EPYC), summing to 69 s.", "Together these used 73 vCPU-minutes."]}}